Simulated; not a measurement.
{"formula": "Rb3Ce3HfS8", "space_group": "R-3m", "property": "Bader charges", "method": {"name": "r²SCAN+rVV10, with Bader's analysis of the density", "program": "our DFT code", "known_error": "In our tests on over 100 crystals, our DFT code's and VASP's mean charges of an element differed by 0.01 e in the median, and by about 0.3 e at most, in perchlorates, where our DFT code's match a calculation with all the electrons."}, "notes": ["A Bader charge is not an oxidation state: in a salt it's usually smaller, and in an alloy it also counts how the atoms share the space.", "Our own script averages the atoms' charges, and gives any maximum of the density on a bond between two like atoms of a non-metal or metalloid to those atoms.", "The values leave out spin–orbit coupling.", "The remaining notes are on the crystal's structure and ground state.", "r²SCAN leaves the 4f electron of trivalent Ce at the Fermi level, which can make an insulator a metal. A partly filled 4f shell has several states in r²SCAN, and a calculation can end in one that is up to 0.1 eV per atom above the lowest.", "Beside the open 4f shell of trivalent Ce, Eu or Yb, the gap in r²SCAN+rVV10 usually opens at the 4f levels, and was 4 to 8 times too narrow in our tests on five oxides.", "r²SCAN+rVV10 can choose the wrong magnetic order, or give one to a crystal that really has none."], "caution": "The crystal's structure or ground state is in some doubt; see the notes after the results.", "structure": {"cell": {"a": 8.218, "c": 23.163}, "sites": [["Rb", "9d", 0.5, 0, 0.5], ["Ce", "9e", 0.5, 0, 0], ["Hf", "3a", 0, 0, 0], ["S", "6c", 0, 0, 0.2667], ["S", "18h", 0.1515, 0.8485, 0.0619]], "relaxed_in": "r²SCAN+rVV10", "starting_structure": "a calculated one from the Alexandria database"}, "values": {"mean_charges_e": {"Rb": 0.81, "Ce": 1.88, "Hf": 2.28, "S": -1.3}, "mean_basin_volumes_Å3": {"Rb": 28.1, "Ce": 20.7, "Hf": 12.7, "S": 33.8}}, "ground_state": {"method": "r²SCAN+rVV10", "program": "our DFT code", "energy_above_hull_meV_per_atom": 23, "magnetic_order": "ferrimagnetic", "kind_of_order_is_decided_in_this_method": false}, "notes_on_the_results": {"notes": ["The basins leave out 5% of the cell, where the density is under 0.001 electrons per bohr³.", "The remaining notes are on the crystal's structure and ground state.", "The magnetic order is undecided, since the states that were compared may fill their orbitals differently."]}, "run_times": {"this_property": ["Our DFT code, r²SCAN+rVV10 single point with Bader charges (15 atoms, 108 k-points, spin-polarised): 3.0 min on 16 vCPUs (Intel Xeon)."]}}